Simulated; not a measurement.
{"formula": "CrP5O15", "space_group": "P2_1/m", "property": "orbital make-up of the electronic states", "method": {"name": "r²SCAN+U+rVV10 (U = 1 eV on Cr), with Löwdin's projections of the states", "program": "our DFT code", "known_error": "In our tests on eleven compounds of Cr to Ni, VASP's U, which acts on other orbitals than our DFT code's, gave the d states 1 to 9 points more of the valence edge, in one made the lowest empty state another band's, and moved the d states' centre up by up to 0.4 eV and the anion's p down by up to 0.6 in the five where those were compared, while another choice of orbitals often changes a share by 10 to 60% of itself."}, "notes": ["Our DFT code projects the states on free atoms' orbitals, made orthogonal by Löwdin's method, and our own script averages over energy, so counts and shares are approximate.", "A shell's centre is the mean energy of the middle 80% of its filled states, over all its element's atoms, and its marks are the means around their 10% and 90% points. Its count includes its share of the bonds, so a formally empty shell has one too.", "Energies are from the valence-band top, and states are counted down to −12 eV. A shell may have gaps between its marks, so its centre is a mean and needn't be a level. Weight in a distant band can pull a mark far out, and the centre too.", "The U lowers the filled states of the shell that it acts on and raises the empty ones, so these figures depend on its size.", "The shares of the highest filled and the lowest empty state are means over any states that are degenerate with them. Those within 0.3 eV can differ, since a flatter band nearby can outweigh that state.", "The rest of the states lies in shells that aren't named, such as most elements' outer s, or in no orbital, as between the atoms. Most metals' empty p shells aren't projected on, so their neighbours' counts and shares take in part of that weight.", "The remaining notes are on the crystal's structure and ground state.", "r²SCAN+U+rVV10 can choose the wrong magnetic order, or give one to a crystal that really has none."], "caution": "Some of these results are doubtful; see the notes after them.", "structure": {"cell": {"a": 5.022, "b": 13.369, "c": 8.662, "beta": 102.58}, "sites": [["Cr", "2a", 0, 0, 0], ["P", "2e", -0.0541, 0.25, 0.5128], ["P", "4f", 0.1658, 0.572, 0.6851], ["P", "4f", 0.5055, 0.6396, 0.9858], ["O", "2e", 0.1291, 0.25, 0.6749], ["O", "2e", 0.5511, 0.25, 0.9646], ["O", "2e", 0.6591, 0.25, 0.5365], ["O", "4f", -0.0196, 0.532, 0.7901], ["O", "4f", 0.0125, 0.16, 0.4089], ["O", "4f", 0.1914, 0.1227, 0.9769], ["O", "4f", 0.286, 0.5011, 0.5931], ["O", "4f", 0.3422, 0.5711, 0.066], ["O", "4f", 0.3976, 0.6392, 0.8011]], "relaxed_in": "r²SCAN+U+rVV10 (U = 1 eV on Cr)", "starting_structure": "a calculated one from the Materials Project"}, "values": {"filled_shells": {"Cr 3d": {"electrons_per_atom": 3.9, "centre_eV": -3.18, "lower_mark_eV": -6.7, "upper_mark_eV": -0.4}, "P 3p": {"electrons_per_atom": 1.1, "centre_eV": -6.1, "lower_mark_eV": -10.5, "upper_mark_eV": -1.8}, "O 2p": {"electrons_per_atom": 4.9, "centre_eV": -3.37, "lower_mark_eV": -7.8, "upper_mark_eV": -0.7}}, "shares_within_0.3_eV_of_the_valence_band_top_percent": {"O 2p": 91, "P 3p": 3, "Cr 3d": 3, "the rest": 3}, "shares_within_0.3_eV_of_the_conduction_band_bottom_percent": {"O 2p": 71, "Cr 3d": 25, "P 3p": 2, "the rest": 3}, "shares_of_the_highest_filled_state_percent": {"O 2p": 89, "Cr 3d": 6, "P 3p": 2, "the rest": 3}, "shares_of_the_lowest_empty_state_percent": {"Cr 3d": 48, "O 2p": 47, "P 3p": 2, "the rest": 3}, "other_spins_edge_below_the_valence_band_top_eV": 0.0, "other_spins_edge_above_the_conduction_band_bottom_eV": 0.0, "top_and_bottom_have_opposite_spins": false}, "ground_state": {"method": "r²SCAN+U+rVV10", "program": "our DFT code", "energy_above_hull_meV_per_atom": 117, "magnetic_order": "ferrimagnetic", "kind_of_order_is_decided_in_this_method": false}, "notes_on_the_results": {"notes": ["What a shell has below the lowest energy that is counted, as in the 2s bands of N, O and F, is left out, so its count can be short. That limit may run through a band here, so the marks and centres of P 3p may depend on it.", "The remaining notes are on the crystal's structure and ground state.", "The crystal's relaxation moved far from the starting structure.", "The magnetic order is undecided, since the lowest states are too close to rank with confidence.", "The electrons with a U may settle in several states, and this is the lowest that a search found in this cell.", "In our tests on oxides of tetravalent or pentavalent Cr, so narrow a gap in r²SCAN with a U was typically a quarter of HSE06's. So it may be several times too narrow, though the only one that we could set against measurement was too wide."]}, "run_times": {"this_property": ["Our DFT code, r²SCAN+U+rVV10 single point with density of states (42 atoms, 72 k-points, 420-point k-mesh for the density of states, spin-polarised): 5.0 min on 16 vCPUs (AMD EPYC)."]}}